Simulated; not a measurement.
{"formula": "KAgO2", "space_group": "Pmmm", "property": "refractive index and optical absorption", "method": {"name": "r²SCAN by independent particles, moved to HSE06's gap, without excitons, local fields, phonons or spin–orbit coupling", "program": "dft", "known_error": "In our tests on 54 crystals with direct gaps over 1.2 eV, it missed the refractive index measured below the gap by 3% on average, while Abbe numbers were about a quarter too high, and absorption near the edge was often only half the measured."}, "notes": ["The onsets share the error of HSE06's gap. In our one test on a compound with trivalent Cu, Ag or Au, the mixed-valent AgO, HSE06's gap was a few tenths of an eV narrower than the measured one, though it often overstates other metals' gaps between d levels.", "Coordinates of k are in the reciprocal axes of the conventional cell.", "The remaining notes are on the crystal's structure and ground state.", "In our tests on oxides and fluorides of Cu or Ag that is beyond divalent, the gap in r²SCAN was typically 45 to 65% narrower than HSE06's, which may itself be too wide."], "structure": {"cell": {"a": 2.984, "b": 3.575, "c": 5.868}, "sites": [["K", "1a", 0, 0, 0], ["Ag", "1g", 0, 0.5, 0.5], ["O", "2t", 0.5, 0.5, 0.271]], "relaxed_in": "r²SCAN", "starting_structure": "a calculated one from the Materials Project"}, "values": {"refractive_index_at_long_wavelengths": 2.17, "electronic_permittivity": 4.73, "refractive_index_at_589_nm": 2.32, "refractive_index_at_589_nm_by_polarisation": {"along a": 2.69, "along b": 1.71, "along c": 2.43}, "birefringence_at_long_wavelengths": 0.798, "birefringence_at_589_nm": 0.979, "abbe_number": null, "onset_of_direct_absorption_at_1_per_μm_eV": 3.22, "onset_above_band_gap_eV": 0.96, "onset_of_direct_absorption_at_10_per_μm_eV": 3.6, "direct_absorption_at_589_nm_per_μm": 0, "efficiency_of_an_ideal_solar_cell_0.5_μm_thick_by_direct_absorption_percent": 2.7}, "ground_state": {"method": "r²SCAN", "program": "dft", "energy_above_hull_meV_per_atom": 0, "magnetic_order": "none"}, "notes_on_the_results": {"notes": ["Every transition is moved up by 1.32 eV, which makes the least direct gap 2.75 eV, as in HSE06. The band gap in HSE06 is 2.26 eV, and without phonons nothing is absorbed between the two.", "The transition across r²SCAN's least direct gap, at a point near k = (0.37, 0, 0.5), is forbidden or nearly so: its Kane energy 2|p|²/m is under 0.01 eV. The first transition at that point whose mean Kane energy is 1 eV or more lies 2.37 eV higher.", "Direct absorption that is under 1 per μm, but can still matter in a thick piece, begins at the least direct gap of 2.75 eV.", "Some polarisation reaches 1 per μm at 3.13 eV, and at 3.81 eV all of them do, a spread of 0.68 eV. By axis, it is first reached at 3.13 eV along a, 3.81 eV along b and 3.26 eV along c.", "Up to 10 eV, the mean ε₂, smoothed by 0.1 eV, has peaks of 12 at 4.4 eV and 4.6 at 8.2 eV.", "The mean index rises by 0.1306 from 656 to 486 nm, for an Abbe number of 10.1, which doesn't count, since the crystal absorbs at or near those wavelengths.", "Sunlight (AM1.5G) offers 9.6 mA/cm² above the band gap of 2.26 eV, of which a film 500 nm thick on a mirror, with no reflection at its front, absorbs 1.6 by direct transitions. With only the radiative loss of a perfect absorber with that gap, a film's efficiency would be 2.7%. With so indirect a gap a real film also absorbs with a phonon's help, as silicon does, and could be far more efficient.", "In hindsight, the test on AgO probably shows no error of HSE06's."]}, "run_times": {"this_property": ["HSE06 single point with band energies (4 atoms, 256 k-points, bands at 2 k-points): 6 s on 16 vCPUs (AMD EPYC).", "r²SCAN single point with independent-particle optics (4 atoms, 252 k-points, 126-point k-mesh for the optics, 34 bands, k·p interpolation between the k-points): 20 s on 4 vCPUs (Intel Xeon).", "r²SCAN single point with independent-particle optics (4 atoms, 252 k-points, 1 k-point for the optics, 7 empty bands): 5 s on 4 vCPUs (Intel Xeon).", "Together these used 3.3 vCPU-minutes."]}}